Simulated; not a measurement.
{"formula": "SrCaLa2Se4", "space_group": "P2/m", "property": "orbital make-up of the electronic states", "method": {"name": "r²SCAN+rVV10, with Löwdin's projections of the states", "program": "our DFT code", "known_error": "In our tests on 61 crystals, our DFT code and VASP agreed within 0.05 eV on a centre and 1 point on a share nine times in ten, but another choice of orbitals often changes a share by 10 to 60% of itself, and typically moves a centre by 0.1 eV, or by 0.3 for an early metal's d and 0.7 for a metal's p."}, "notes": ["Our DFT code projects the states on free atoms' orbitals, made orthogonal by Löwdin's method, and our own script averages over energy, so counts and shares are approximate.", "A shell's centre is the mean energy of the middle 80% of its filled states, over all its element's atoms, and its marks are the means around their 10% and 90% points. Its count includes its share of the bonds, so a formally empty shell has one too.", "Energies are from the Fermi level, and states are counted down to −12 eV, or −17 for La 5d and Se 4p. A shell may have gaps between its marks, so its centre is a mean and needn't be a level. Weight in a distant band can pull a mark far out, and the centre too.", "Densities of states are of both spins, and are converged to about 5%, except beside narrow peaks and in dips. Those at the Fermi level are averaged over about 0.1 eV, so beside a steep edge they take in its tail.", "The rest of the states lies in shells that aren't named, such as most elements' outer s, or in no orbital, as between the atoms. Most metals' empty p shells aren't projected on, so their neighbours' counts and shares take in part of that weight.", "The empty d shells of Sr and Ca are projected on for the shares, and not for the counts.", "The d shells of Sr, Ca and La are wide enough to take in part of the neighbours' states, so their weight in the filled states and at the Fermi level can be too high.", "The f shell of La is empty in the free atom, so its count is mixed in from other states, and its weight in the filled states and at the Fermi level depends much on the projection.", "These states are calculated without spin–orbit coupling, which would split Se 4p."], "values": {"filled_shells": {"La 5d": {"electrons_per_atom": 2.1, "centre_eV": null, "lower_mark_eV": null, "upper_mark_eV": -0.2}, "La 4f": {"electrons_per_atom": 0.2, "centre_eV": -2.84, "lower_mark_eV": -4.6, "upper_mark_eV": -0.1}, "Se 4p": {"electrons_per_atom": 4.9, "centre_eV": -4.26, "lower_mark_eV": -5.2, "upper_mark_eV": -3.6}}, "states_at_the_fermi_level_per_eV_per_atom": 0.43, "mean_states_per_eV_per_atom_in_ranges_from_the_fermi_level": {"−1.5 to 0 eV": 0.17, "−0.3 to 0 eV": 0.4, "0 to 0.3 eV": 0.44, "0 to 1.5 eV": 1.59}, "shares_at_the_fermi_level_percent": {"La 5d": 62, "La 4f": 10, "Sr 4d": 9, "Se 4p": 8, "Ca 3d": 7, "the rest": 5}, "states_at_the_fermi_level_per_eV_per_atom_of_its_element": {"Sr 4d": 0.32, "Ca 3d": 0.25, "La 5d": 1.07, "La 4f": 0.17, "Se 4p": 0.065}}, "structure": {"cell": {"a": 7.397, "b": 4.266, "c": 7.501, "beta": 109.13}, "sites": [["Sr", "1a", 0, 0, 0], ["Ca", "1e", 0.5, 0.5, 0], ["La", "1f", 0, 0.5, 0.5], ["La", "1g", 0.5, 0, 0.5], ["Se", "2m", 0.2585, 0, 0.7572], ["Se", "2n", 0.2553, 0.5, 0.2475]], "relaxed_in": "r²SCAN+rVV10", "starting_structure": "a calculated one from the Alexandria database"}, "ground_state": {"method": "r²SCAN+rVV10", "program": "our DFT code", "energy_above_hull_meV_per_atom": 56, "magnetic_order": "none"}, "notes_on_the_results": {"notes": ["Part of La 5d lies far down, among the s bands, which pull its lower mark down to −10.0 eV, and can pull its centre too, which comes out at −3.43 eV, so neither is given as a value.", "Within 1.5 eV of the Fermi level the density of states, per eV and atom and averaged over about 0.1 eV, is highest (5.40) at the upper end of that range. Unaveraged, it is under 0.002, as in a gap or a very light band, from about −3.01 to −1.16 eV."]}, "run_times": {"this_property": ["Our DFT code, r²SCAN+rVV10 single point with density of states, 2 runs (8 atoms, 200 k-points, 1,600-point k-mesh for the density of states): 39 to 42 s each on 16 vCPUs (AMD EPYC).", "Of these, the runs added for the analysis of the shells (methods run: r²SCAN+rVV10) used 10 vCPU-minutes.", "Of these, the runs added for the analysis of the Fermi level (methods run: r²SCAN+rVV10) used 11 vCPU-minutes.", "A calculation may also rest on runs that weren't added for it."]}}